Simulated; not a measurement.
{"formula": "Na2MgO2", "space_group": "P2_1/c", "property": "electric field gradients and quadrupole couplings", "method": {"name": "r²SCAN", "program": "dft", "known_error": "In our tests on 74 crystals, 83 quadrupole couplings of various elements lay typically 10% from the measured ones, and within 25% four times in five, though small ones can be far off."}, "notes": ["The gradients are for atoms at rest. Vzz is the tensor's principal value of largest size. A coupling is the size of eQVzz/h, for the isotope's tabulated quadrupole moment Q (Stone, IAEA, INDC(NDS)-0833, 2021). A site's number counts its element's sites in the structure's order.", "The remaining notes are on the crystal's structure and ground state.", "The gap in r²SCAN is typically 20 to 30% too narrow, by our tests."], "caution": "Some of these results are doubtful; see the notes after them.", "structure": {"cell": {"a": 7.777, "b": 5.958, "c": 5.681, "beta": 94.59}, "sites": [["Na", "4e", 0.0229, 0.2419, 0.0066], ["Na", "4e", 0.3149, 0.6422, 0.9191], ["Mg", "4e", 0.375, 0.1058, 0.8545], ["O", "4e", 0.1537, 0.5282, 0.2522], ["O", "4e", 0.4426, 0.1226, 0.1978]], "relaxed_in": "r²SCAN", "starting_structure": "a guess, made by putting other elements into another crystal's structure, and relaxing or resizing it with learned potentials"}, "values": {"sites": {"Na1": {"Vzz_1e21_V_per_m2": -0.83, "asymmetry": 0.88, "Vzz_axis": "at 72° to its shortest bond (to O)", "isotope": "23Na", "quadrupole_coupling_size_MHz": 2.1, "highest_NQR_line_MHz": 1.18}, "Na2": {"Vzz_1e21_V_per_m2": 1.6, "asymmetry": 0.64, "Vzz_axis": "at 76° to its shortest bond (to O)", "isotope": "23Na", "quadrupole_coupling_size_MHz": 4.02, "highest_NQR_line_MHz": 2.14}, "Mg": {"Vzz_1e21_V_per_m2": 1.9, "asymmetry": 0.68, "isotope": "25Mg", "quadrupole_coupling_size_MHz": 9.14, "highest_NQR_line_MHz": 2.55}, "O1": {"Vzz_1e21_V_per_m2": -0.92, "asymmetry": 0.22, "isotope": "17O", "quadrupole_coupling_size_MHz": 0.569, "highest_NQR_line_MHz": 0.169}, "O2": {"Vzz_1e21_V_per_m2": 1.13, "asymmetry": 0.4, "isotope": "17O", "quadrupole_coupling_size_MHz": 0.702, "highest_NQR_line_MHz": 0.205}}}, "ground_state": {"method": "r²SCAN", "program": "dft", "energy_above_hull_meV_per_atom": 29, "magnetic_order": "none"}, "notes_on_the_results": {"notes": ["Where the asymmetry is near 1, Vzz's sign and axis say little.", "The remaining notes are on the crystal's structure and ground state.", "Learned potentials relaxed some other structures of this formula and put them higher, and DFT didn't calculate them, so one may still be lower."]}, "run_times": {"this_property": ["r²SCAN single point with electric field gradients (20 atoms, 160 k-points): 10 s on 16 vCPUs (Intel Xeon)."]}}